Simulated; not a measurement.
{"formula": "Fr2ThI6", "space_group": "Fm-3m", "property": "refractive index and optical absorption", "method": {"name": "r²SCAN+rVV10 by independent particles, moved to HSE06's gap, without excitons, local fields, phonons or spin–orbit coupling", "program": "dft", "known_error": "In our tests on 54 crystals with direct gaps over 1.2 eV, it missed the refractive index measured below the gap by 3% on average, while Abbe numbers were about a quarter too high, and absorption near the edge was often only half the measured."}, "notes": ["If p, d or f levels of I form a band edge, spin–orbit coupling mixes them, which can brighten a weak or forbidden transition, though not one that parity forbids.", "The onsets share the error of HSE06's gap. In our tests on 150 semiconductors to which it gave 1 to 4 eV, HSE06 missed the measured gap by 0.3 eV on average, and was up to about 1 eV too narrow in ionic ones.", "Coordinates of k are in the reciprocal axes of the conventional cell.", "The remaining notes are on the crystal's structure and ground state.", "Nearly all the compounds of Fr from which the hull is built are copies of like elements' compounds, so a missing competing phase is likelier than usual.", "The gap of a halide in r²SCAN+rVV10 is typically 25 to 35% too narrow, by our tests.", "With spin–orbit coupling a gap in r²SCAN+rVV10 is usually too narrow, so it needn't be nearer the real one than the gap without."], "caution": "Some of these results are doubtful; see the notes after them.", "structure": {"cell": {"a": 11.993}, "sites": [["Fr", "8c", 0.25, 0.25, 0.25], ["Th", "4a", 0, 0, 0], ["I", "24e", 0.2552, 0, 0]], "relaxed_in": "r²SCAN+rVV10", "starting_structure": "a guess, made by putting other elements into another crystal's structure, with its cell estimated from like compounds, by learned potentials and a fit to DFT's volumes"}, "values": {"refractive_index_at_long_wavelengths": 2.0, "electronic_permittivity": 4.0, "refractive_index_at_589_nm": 2.08, "abbe_number": 16, "onset_of_direct_absorption_at_1_per_μm_eV": 4.06, "onset_above_band_gap_eV": 0.19, "onset_of_direct_absorption_at_10_per_μm_eV": 4.2, "direct_absorption_at_589_nm_per_μm": 0, "efficiency_of_an_ideal_solar_cell_0.5_μm_thick_by_direct_absorption_percent": 0.0}, "ground_state": {"method": "r²SCAN+rVV10", "program": "dft", "energy_above_hull_meV_per_atom": 0, "magnetic_order": "none"}, "notes_on_the_results": {"notes": ["Every transition is moved up by 0.42 eV, which makes the least direct gap 3.87 eV, as in HSE06. That is also its band gap.", "The transition across r²SCAN+rVV10's least direct gap, at a point near k = (0.21, 0, 0), is forbidden or nearly so: its Kane energy 2|p|²/m is under 0.01 eV. The first transition at that point whose mean Kane energy is 1 eV or more lies 0.34 eV higher.", "Up to 11 eV, the mean ε₂, smoothed by 0.1 eV, has peaks of 6.1 at 4.6 eV and 6.8 at 7.6 eV.", "Spin–orbit coupling, which is left out, narrows the least direct gap by 0.27 eV, and may move the onsets by as much."]}, "run_times": {"this_property": ["HSE06 single point with band energies (9 atoms, 16 k-points, bands at 4 k-points): 33 s on 32 vCPUs (Intel Xeon).", "r²SCAN+rVV10 single point with independent-particle optics, 2 runs (9 atoms, 4×4×4 k-mesh): 36 s (1 k-point for the optics, 39 empty bands) and 3.8 min (83 empty bands, k·p interpolation between the k-points) on 4 vCPUs (Intel Xeon).", "Together these used 35 vCPU-minutes."]}}